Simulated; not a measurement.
{"formula": "UGeSe", "space_group": "I4/mmm", "property": "plasma frequency and Fermi velocity", "method": {"name": "r²SCAN", "program": "The DFT code and BoltzTraP2 26.3.1", "known_error": "In our tests on 28 metals, its plasma frequencies missed the measured ones by 13% in the median and were mostly too high, most of all in the magnets Fe and FeSn, at 1.7 and 2.6 times the measured."}, "notes": ["BoltzTraP2 interpolated the bands from 387 irreducible k-points. The sums over the Fermi surface are at 300 K, without spin–orbit coupling. The plasma frequency is Drude's, unscreened. All electrons are taken to have one mean free path λ, which isn't calculated. Correlations that make electrons heavier are left out.", "In reality an actinide's 5f bands are much changed by spin–orbit coupling and by correlation, which are left out, so these figures are only a rough guide wherever those bands reach the Fermi level.", "These are the figures of the magnetic order that is given, and can change much with that order.", "The remaining notes are on the crystal's structure and ground state.", "A partly filled 5f shell has several states in r²SCAN, and a calculation can end in one that is up to 0.1 eV per atom above the lowest, with another gap and another ranking of the magnetic orders. In our tests, r²SCAN's volumes for metals with moments on uranium ran from 4% too small to 7% too large.", "DFT can miss strong correlation in the 5f bands of uranium, so the real states at the Fermi level may be quite different.", "r²SCAN can give a metal moments that are too large, or that the real one lacks, and can choose the wrong order."], "caution": "The crystal's structure or ground state is in some doubt; see the notes after the results.", "structure": {"cell": {"a": 3.95, "c": 17.391}, "sites": [["U", "4e", 0, 0, 0.1336], ["Ge", "4c", 0, 0.5, 0], ["Se", "4e", 0, 0, 0.3124]], "relaxed_in": "r²SCAN", "starting_structure": "a measured one from the Crystallography Open Database"}, "values": {"plasma_frequency_eV": 1.59, "rms_fermi_velocity_1e5_m_per_s": 1.59, "resistivity_times_mean_free_path_1e-16_ohm_m2": 33.0, "lowest_plasma_frequency_eV": 0.97, "highest_plasma_frequency_eV": 1.83, "resistivity_times_mean_free_path_along_best_axis_1e-16_ohm_m2": 24.3, "resistivity_times_mean_free_path_along_worst_axis_1e-16_ohm_m2": 117}, "ground_state": {"method": "r²SCAN", "program": "dft", "energy_above_hull_meV_per_atom": 9, "magnetic_order": "antiferromagnetic", "kind_of_order_is_decided_in_this_method": false}, "notes_on_the_results": {"notes": ["The plasma frequency is 1.83 eV in the ab plane and 0.97 along c, with a root mean square of 1.59. On their own k-mesh, these sums have 0.86 states per eV and atom at the Fermi level.", "The resistivity times λ is 24.3 × 10⁻¹⁶ Ω m² in the ab plane and 117 along c, with a harmonic mean of 33.0.", "The remaining notes are on the crystal's structure and ground state.", "The ground state's moments on uranium are the spins alone, without the orbital moments that spin–orbit coupling brings. The real moments on uranium, and their order, may be quite different, and in many such metals they vanish.", "The magnetic order is undecided, since the lowest states are too close to rank with confidence."]}, "run_times": {"this_property": ["r²SCAN single point with band energies, 5 runs (6 atoms, 800 k-points, spin-polarised): from 41 s (bands at 65 k-points) to 2.3 min (bands at 320 k-points) on 16 vCPUs, summing to 5.8 min.", "BoltzTraP2, band interpolation and Boltzmann transport, 3 runs (6 atoms, 10 bands): from 10 s (65 irreducible k-points) to 14 s (387 irreducible k-points) on 4 vCPUs (AMD EPYC), summing to 35 s.", "Together these used 96 vCPU-minutes."]}}